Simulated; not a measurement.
{"formula": "La2Mg4IrPd", "space_group": "Amm2", "property": "plasma frequency and Fermi velocity", "method": {"name": "r²SCAN", "program": "The DFT code and BoltzTraP2 26.3.1", "known_error": "In our tests on 28 metals, its plasma frequencies missed the measured ones by 13% in the median and were mostly too high, most of all in the magnets Fe and FeSn, at 1.7 and 2.6 times the measured."}, "notes": ["BoltzTraP2 interpolated the bands from 1340 irreducible k-points. The sums over the Fermi surface are at 300 K, without spin–orbit coupling. The plasma frequency is Drude's, unscreened. All electrons are taken to have one mean free path λ, which isn't calculated. Correlations that make electrons heavier are left out."], "structure": {"cell": {"a": 8.404, "b": 4.247, "c": 10.45}, "sites": [["La", "2a", 0, 0, 0], ["La", "2b", 0.5, 0, 0.1242], ["Mg", "4c", 0.1908, 0, 0.7204], ["Mg", "4c", 0.3012, 0, 0.4076], ["Ir", "2a", 0, 0, 0.2901], ["Pd", "2b", 0.5, 0, 0.8401]], "relaxed_in": "r²SCAN", "starting_structure": "a calculated one from the Open Quantum Materials Database"}, "values": {"plasma_frequency_eV": 3.05, "rms_fermi_velocity_1e5_m_per_s": 3.73, "resistivity_times_mean_free_path_1e-16_ohm_m2": 21.3, "lowest_plasma_frequency_eV": 2.21, "highest_plasma_frequency_eV": 3.71, "resistivity_times_mean_free_path_along_best_axis_1e-16_ohm_m2": 15.4, "resistivity_times_mean_free_path_along_worst_axis_1e-16_ohm_m2": 37.0}, "ground_state": {"method": "r²SCAN", "program": "dft", "energy_above_hull_meV_per_atom": 1, "magnetic_order": "none"}, "notes_on_the_results": {"notes": ["The plasma frequency is 3.71 eV along b, 3.07 along a and 2.21 along c, with a root mean square of 3.05. On their own k-mesh, these sums have 0.60 states per eV and atom at the Fermi level.", "The resistivity times λ is 15.4 × 10⁻¹⁶ Ω m² along b, 20.4 along a and 37.0 along c, with a harmonic mean of 21.3."]}, "run_times": {"this_property": ["r²SCAN single point with band energies (8 atoms, 240 k-points, bands at 88 k-points): 26 s on 4 vCPUs (AMD EPYC).", "r²SCAN single point with band energies, 6 runs (8 atoms, 240 k-points): from 18 s (bands at 204 k-points) to 45 s (bands at 1,340 k-points) on 16 vCPUs (AMD EPYC), summing to 2.8 min.", "BoltzTraP2, band interpolation and Boltzmann transport, 4 runs (8 atoms, 5 bands): from 2 s (88 irreducible k-points) to 10 s (1,340 irreducible k-points) on 4 vCPUs (AMD EPYC), summing to 22 s.", "Together these used 47 vCPU-minutes."]}}